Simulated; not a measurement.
{"formula": "Er3CuGeS7", "space_group": "P6_3", "property": "phonon spectrum", "method": {"name": "harmonic phonons by finite displacements in r²SCAN", "program": "Our DFT code for the forces and phonopy 4.13 for the interpolation, with our own scripts for the force constants and sums", "known_error": "In our tests of r²SCAN on insulators without moments, the highest optical frequency at Γ, without any longitudinal shift, was typically 1.3% from the measured one (91 crystals) and the entropy at 298 K 1.2% (62), with nine in ten within about 6 and 4%, but one soft polar mode was 30% too low."}, "notes": ["The force constants are from frozen waves at 4 distinct wavevectors, on a superlattice that is at least 11 Å across.", "The LO–TO splitting is from Born charges and ε∞ found by perturbation theory in our DFT code with r²SCAN.", "The optical frequencies at Γ are without the shift of the longitudinal modes.", "The sums over the modes are given whether or not the crystal survives to each temperature, and leave out anharmonicity and thermal expansion.", "The sums also lack the part of the 4f electrons that are held in the core.", "An instability between the calculated wavevectors could be missed, as could a weak one to a uniform strain.", "The Debye temperature is that of a Debye spectrum with the same mean frequency, and can lie far from the usual one, which rests on the sound waves.", "The dispersion's lines are in the reciprocal axes of the conventional cell, and run from Γ up to the wave that doubles the primitive cell. A point with * is interpolated, which is least sure for the lowest branches, and can make a real mode imaginary. At ζ = 0 the longitudinal modes have their shift for that direction.", "Our tests of these vibrations against measurement had no crystal with a partly filled 4f shell in the core.", "The remaining notes are on the crystal's structure and ground state.", "Er is calculated as trivalent, with its 4f electrons held in the core, so their moment and levels are left out. Its PAW file is pslibrary's, regenerated with an added f projector that was set by agreement with VASP.", "r²SCAN puts Cu's and Ag's filled d levels too high, so such a compound's gap is typically 0.6 to 1.1 eV too narrow, and can close."], "values": {"has_imaginary_modes": false, "highest_frequency_cm-1": 433, "optical_frequencies_at_gamma_cm-1": [43, 71, 71, 72, 75, 75, 76, 81, 85, 85, 87, 95, 95, 99, 99, 112, 112, 114, 114, 123, 123, 123, 128, 128, 134, 141, 161, 188, 190, 190, 194, 194, 199, 213, 213, 213, 220, 220, 224, 224, 233, 233, 238, 240, 240, 246, 253, 254, 254, 256, 282, 282, 283, 295, 295, 321, 332, 340, 340, 342, 342, 369, 372, 390, 390, 401, 401, 422, 422], "highest_longitudinal_frequency_at_gamma_cm-1": 433, "frequencies_at_zone_boundary_cm-1": {"M": [43, 43, 49, 50, 70, 70, 72, 72, 75, 79, 79, 81, 86, 89, 91, 92, 93, 97, 106, 113, 117, 119, 121, 122, 124, 125, 131, 132, 146, 153, 183, 187, 194, 198, 200, 204, 206, 207, 209, 220, 222, 224, 227, 231, 235, 241, 241, 246, 249, 250, 257, 259, 280, 280, 290, 290, 293, 299, 325, 333, 337, 340, 341, 344, 371, 371, 390, 397, 401, 403, 422, 422], "A": [44, 44, 53, 53, 60, 60, 63, 63, 66, 66, 74, 74, 84, 84, 100, 100, 105, 105, 114, 114, 115, 115, 116, 116, 126, 126, 132, 132, 165, 165, 184, 184, 186, 186, 200, 200, 205, 205, 221, 221, 230, 230, 233, 233, 236, 236, 246, 246, 252, 252, 258, 258, 278, 278, 284, 284, 302, 302, 328, 328, 340, 340, 341, 341, 378, 378, 394, 394, 395, 395, 424, 424], "L": [45, 45, 53, 53, 61, 61, 64, 64, 75, 75, 79, 79, 81, 81, 97, 97, 104, 104, 111, 111, 116, 116, 121, 121, 128, 128, 130, 130, 163, 163, 185, 185, 188, 188, 197, 197, 211, 211, 222, 222, 226, 226, 231, 231, 238, 238, 242, 242, 250, 250, 260, 260, 278, 278, 287, 287, 302, 302, 329, 329, 339, 339, 341, 341, 378, 378, 395, 395, 395, 395, 423, 423]}, "dispersion_cm-1": {"(ζ, 0, 0)": {"ζ = 0": [0, 0, 0, 43, 71, 71, 72, 75, 75, 76, 81, 85, 85, 87, 95, 95, 99, 100, 111, 111, 114, 116, 123, 123, 128, 128, 133, 134, 141, 161, 188, 190, 192, 194, 194, 199, 213, 213, 213, 220, 220, 224, 227, 233, 233, 238, 240, 246, 253, 254, 254, 256, 282, 282, 283, 287, 295, 302, 321, 332, 340, 340, 342, 343, 369, 372, 390, 401, 401, 401, 422, 422], "ζ = 1/4*": [26, 26, 43, 47, 66, 71, 72, 73, 74, 76, 81, 84, 87, 89, 90, 94, 97, 99, 112, 114, 115, 117, 120, 123, 126, 127, 131, 135, 142, 158, 185, 188, 192, 196, 198, 201, 209, 210, 212, 221, 222, 224, 227, 232, 234, 239, 241, 245, 250, 252, 254, 259, 280, 282, 287, 288, 295, 301, 323, 332, 339, 340, 342, 344, 370, 372, 390, 399, 401, 403, 422, 422], "ζ = 1/2": [43, 43, 49, 50, 70, 70, 72, 72, 75, 79, 79, 81, 86, 89, 91, 92, 93, 97, 106, 113, 117, 119, 121, 122, 124, 125, 131, 132, 146, 153, 183, 187, 194, 198, 200, 204, 206, 207, 209, 220, 222, 224, 227, 231, 235, 241, 241, 246, 249, 250, 257, 259, 280, 280, 290, 290, 293, 299, 325, 333, 337, 340, 341, 344, 371, 371, 390, 397, 401, 403, 422, 422]}, "(ζ, ζ, 0)": {"ζ = 0": [0, 0, 0, 43, 71, 71, 72, 75, 75, 76, 81, 85, 85, 87, 95, 95, 99, 100, 111, 111, 114, 116, 123, 123, 128, 128, 133, 134, 141, 161, 188, 190, 192, 194, 194, 199, 213, 213, 213, 220, 220, 224, 227, 233, 233, 238, 240, 246, 253, 254, 254, 256, 282, 282, 283, 287, 295, 302, 321, 332, 340, 340, 342, 343, 369, 372, 390, 401, 401, 401, 422, 422], "ζ = 1/3*": [45, 55, 55, 55, 59, 59, 72, 75, 75, 79, 81, 82, 82, 90, 92, 92, 94, 105, 105, 110, 118, 119, 119, 121, 121, 128, 128, 131, 150, 150, 182, 190, 190, 198, 203, 203, 207, 207, 208, 219, 223, 223, 229, 233, 233, 241, 244, 244, 246, 251, 258, 258, 278, 286, 286, 293, 296, 296, 325, 333, 338, 338, 343, 343, 371, 371, 389, 400, 400, 403, 422, 422], "ζ = 1/2": [43, 43, 49, 50, 70, 70, 72, 72, 75, 79, 79, 81, 86, 89, 91, 92, 93, 97, 106, 113, 117, 119, 121, 122, 124, 125, 131, 132, 146, 153, 183, 187, 194, 198, 200, 204, 206, 207, 209, 220, 222, 224, 227, 231, 235, 241, 241, 246, 249, 250, 257, 259, 280, 280, 290, 290, 293, 299, 325, 333, 337, 340, 341, 344, 371, 371, 390, 397, 401, 403, 422, 422]}, "(0, 0, ζ)": {"ζ = 0": [0, 0, 0, 44, 71, 71, 74, 75, 75, 76, 81, 85, 85, 87, 95, 95, 99, 99, 111, 111, 114, 114, 123, 123, 123, 128, 128, 138, 143, 161, 190, 190, 194, 194, 199, 209, 213, 213, 218, 220, 220, 224, 224, 233, 233, 240, 240, 245, 246, 254, 254, 256, 277, 282, 282, 283, 295, 295, 321, 335, 340, 340, 342, 342, 371, 372, 390, 390, 401, 401, 422, 433], "ζ = 1/4*": [35, 36, 48, 55, 60, 60, 65, 66, 72, 73, 76, 78, 81, 83, 98, 98, 102, 105, 111, 115, 117, 119, 122, 124, 125, 125, 128, 132, 155, 161, 180, 190, 192, 194, 199, 205, 207, 213, 215, 223, 225, 226, 229, 231, 231, 243, 245, 246, 248, 249, 256, 267, 273, 276, 281, 291, 295, 301, 324, 332, 340, 340, 341, 342, 374, 375, 391, 392, 399, 399, 422, 429], "ζ = 1/2": [44, 44, 53, 53, 60, 60, 63, 63, 66, 66, 74, 74, 84, 84, 100, 100, 105, 105, 114, 114, 115, 115, 116, 116, 126, 126, 132, 132, 165, 165, 184, 184, 186, 186, 200, 200, 205, 205, 221, 221, 230, 230, 233, 233, 236, 236, 246, 246, 252, 252, 258, 258, 278, 278, 284, 284, 302, 302, 328, 328, 340, 340, 341, 341, 378, 378, 394, 394, 395, 395, 424, 424]}}, "density_of_states": {"bin_width_cm-1": 25, "percent_of_modes": [0, 3, 9, 11, 11, 6, 2, 7, 8, 11, 4, 7, 2, 8, 2, 6, 4, 0]}, "mean_frequency_cm-1": 204, "mean_frequency_by_element_cm-1": {"Er": 96, "Cu": 146, "Ge": 217, "S": 256}, "debye_temperature_of_the_mean_frequency_K": 391, "widest_gap_cm-1": 25, "branch_groups": [{"branches": 30, "range_cm-1": [0, 165], "kinetic_energy_percent": {"Er": 55, "S": 17, "Cu": 16, "Ge": 12}}, {"branches": 22, "range_cm-1": [180, 267], "kinetic_energy_percent": {"S": 91}}, {"branches": 6, "range_cm-1": [273, 303], "kinetic_energy_percent": {"S": 95}}, {"branches": 6, "range_cm-1": [321, 344], "kinetic_energy_percent": {"S": 83, "Cu": 16}}, {"branches": 2, "range_cm-1": [369, 378], "kinetic_energy_percent": {"S": 99}}, {"branches": 4, "range_cm-1": [389, 403], "kinetic_energy_percent": {"S": 72, "Ge": 28}}, {"branches": 2, "range_cm-1": [422, 433], "kinetic_energy_percent": {"S": 70, "Ge": 30}}], "zero_point_energy_meV_per_atom": 37.9, "vibrational_free_energy_meV_per_atom": {"50 K": 37, "100 K": 34, "200 K": 16, "298 K": -11, "600 K": -136, "1000 K": -362}, "vibrational_entropy_J_per_K_mol_atoms": {"50 K": 3.6, "100 K": 10.4, "200 K": 22.4, "298 K": 31.0, "600 K": 47.5, "1000 K": 60.1}, "isochoric_heat_capacity_J_per_K_mol_atoms": {"50 K": 6.5, "100 K": 13.6, "200 K": 20.4, "298 K": 22.6, "600 K": 24.3, "1000 K": 24.7}, "isochoric_specific_heat_at_298_K_J_per_g_K": 0.315, "mean_on_site_force_constant_N_per_m": {"Er": 115, "Cu": 114, "Ge": 272, "S": 138}, "rms_displacement_along_one_axis_at_298_K_Å": {"Er": 0.092, "Cu": 0.112, "Ge": 0.081, "S": 0.089}, "rms_displacement_along_one_axis_at_0_K_Å": {"Er": 0.036, "Cu": 0.05, "Ge": 0.039, "S": 0.05}, "rms_displacement_by_axis_at_298_K_Å": {"Er": {"c": 0.101, "perpendicular to c": 0.088}, "Cu": {"c": 0.147, "perpendicular to c": 0.09}, "Ge": {"c": 0.074, "perpendicular to c": 0.085}, "S": {"c": 0.095, "perpendicular to c": 0.086}}}, "structure": {"cell": {"a": 9.706, "c": 5.886}, "sites": [["Er", "6c", 0.1407, 0.3593, 0], ["Cu", "2a", 0, 0, 0.086], ["Ge", "2b", "1/3", "2/3", 0.4199], ["S", "2b", "1/3", "2/3", 0.7938], ["S", "6c", 0.0961, 0.5735, 0.2586], ["S", "6c", 0.1068, 0.2609, 0.5589]], "relaxed_in": "r²SCAN", "starting_structure": "a calculated one from the Materials Project"}, "ground_state": {"method": "r²SCAN", "program": "our DFT code", "energy_above_hull_meV_per_atom": 0, "magnetic_order_without_4f_moments": "none"}, "notes_on_the_results": {"notes": ["The zone's boundary is listed only where a wave doubles the cell. The softest mode there has 72% of its kinetic energy on Er and 18% on S, and moves the atoms mostly perpendicular to c. Er moves furthest."]}, "run_times": {"this_property": ["Our DFT code, r²SCAN single point (24 atoms, 72 k-points): 46 s on 4 vCPUs (AMD EPYC).", "Our DFT code, r²SCAN single point, 108 runs: from 21 s (24 atoms, 72 k-points) to 2.7 min (48 atoms, 36 k-points) on 16 vCPUs, summing to 1.9 h.", "Our DFT code, r²SCAN DFPT permittivity and Born charges with their ground state (24 atoms, 45 k-points, 288-point k-mesh for the field's response in a reduced basis): 8.0 min on 16 vCPUs (AMD EPYC).", "phonopy, phonon spectrum and thermal properties from given force constants (24 atoms): 6 s on 4 vCPUs (AMD EPYC).", "phonopy, phonon density of states from given force constants (24 atoms): 4 s on 4 vCPUs (AMD EPYC).", "phonopy, phonon dispersion from given force constants (24 atoms): 3 s on 4 vCPUs (AMD EPYC).", "Together these used 33 vCPU-hours."]}}